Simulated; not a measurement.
{"formula": "Na2CuMnF8", "space_group": "C2/m", "property": "band gap and magnetic moments under pressure", "method": {"name": "r²SCAN+U (U = 1.7 eV on Mn), from cells of slightly less and more volume with the shape and atoms relaxed, at 0 K", "program": "dft", "known_error": "In our tests of r²SCAN on nine mostly stiff crystals without moments, the gap's dE/d ln V was on average 1.0 eV from the measured one and its dE/dP 7 meV per GPa, though a soft crystal's error per GPa can be many times that, and those tests say nothing of a magnet's slopes."}, "notes": ["The remaining notes are on the crystal's structure and ground state.", "r²SCAN+U can choose the wrong magnetic order, or give one to a crystal that really has none."], "caution": "Some of these results are doubtful; see the notes after them.", "values": {"gap_slope_with_pressure_meV_per_GPa": 10.8, "gap_slope_with_log_volume_eV": -0.47, "least_direct_gap_slope_with_log_volume_eV": -0.47, "log_moment_slope_with_log_volume": 0.12, "hydrostatic_bulk_modulus_GPa": 43.2}, "structure": {"cell": {"a": 7.074, "b": 6.679, "c": 6.427, "beta": 90.79}, "sites": [["Na", "4i", 0.4953, 0, 0.2471], ["Cu", "2a", 0, 0, 0], ["Mn", "2c", 0, 0, 0.5], ["F", "4g", 0, 0.2709, 0], ["F", "4h", 0, 0.2692, 0.5], ["F", "4i", 0.1678, 0, 0.2855], ["F", "4i", 0.1801, 0, 0.7043]], "relaxed_in": "r²SCAN+U (U = 1.7 eV on Mn)", "starting_structure": "a calculated one from the Alexandria database"}, "ground_state": {"method": "r²SCAN+U", "program": "dft", "energy_above_hull_meV_per_atom": 35, "band_gap_eV": 1.82, "magnetic_order": "antiferromagnetic", "kind_of_order_is_decided_in_this_method": false}, "notes_on_the_results": {"notes": ["With 2% less and more volume (steps of 0.02 in ln V), and the shape and atoms relaxed, in the same magnetic order, the pressure changes by +0.95 and −0.78 GPa, which is a bulk modulus of 43.2 GPa. Each 1% of volume changes a by 0.56%, b by 0.21% and c by 0.23%, and the angles too.", "The r²SCAN+U gap changes by +11 meV when squeezed and by −8 meV when stretched, so dE/d ln V is −0.47 eV and dE/dP is 10.8 meV per GPa.", "The gap stays direct, so the least direct gap has nearly the same slope.", "The integral of the spin density's size, which is 0.35 μB per atom, changes by −0.21% when squeezed and by +0.27% when stretched, so d ln m/d ln V is 0.12.", "A slope of under 1 eV in the volume is within the method's error, so even its sign is unsure.", "The remaining notes are on the crystal's structure and ground state.", "The crystal's relaxation began in space group P-1 with 12 atoms in the primitive cell, and ended within 0.03 Å of the higher symmetry of space group C2/m.", "The magnetic order is undecided, since the lowest states are too close to rank with confidence.", "The gap depends on the order: in r²SCAN+U and on the same k-points, another state, with a net moment of 2.0 μB per formula unit, has a gap that is 0.12 eV narrower.", "The crystal has moments on Cu, which has no U, and in our tests on such compounds the gap in r²SCAN+U was typically a third of HSE06's."]}, "run_times": {"this_property": ["r²SCAN+U relaxation in a fixed cell, 11 runs (24 atoms, 126 k-points, spin-polarised): from 39 s (1 step) to 80 s (3 steps) on 16 vCPUs (Intel Xeon), summing to 12 min.", "r²SCAN+U single point with band energies, 3 runs (24 atoms, 126 k-points, bands at 84 k-points, spin-polarised): 60 to 66 s each on 16 vCPUs (Intel Xeon), summing to 3.1 min.", "Together these used 3.9 vCPU-hours."]}}